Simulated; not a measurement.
{"formula": "Li4Pa3PuSe8", "space_group": "R-3m", "property": "orbital make-up of the electronic states", "method": {"name": "r²SCAN, with Löwdin's projections of the states", "program": "our DFT code", "known_error": "In our tests on 61 crystals, our DFT code and VASP agreed within 0.05 eV on a centre and 1 point on a share nine times in ten, but another choice of orbitals often changes a share by 10 to 60% of itself, and typically moves a centre by 0.1 eV, or by 0.3 for an early metal's d and 0.7 for a metal's p."}, "notes": ["Our DFT code projects the states on free atoms' orbitals, made orthogonal by Löwdin's method, and our own script averages over energy, so counts and shares are approximate.", "A shell's centre is the mean energy of the middle 80% of its filled states, over all its element's atoms, and its marks are the means around their 10% and 90% points. Its count includes its share of the bonds, so a formally empty shell has one too.", "In reality the 5f states of Pa and Pu are much changed by spin–orbit coupling and by correlation, which are left out, so their figures are only a rough guide.", "The shares of the highest filled and the lowest empty state are means over any states that are degenerate with them. Those within 0.3 eV can differ, since a flatter band nearby can outweigh that state.", "The rest of the states lies in shells that aren't named, such as most elements' outer s, or in no orbital, as between the atoms. Most metals' empty p shells aren't projected on, so their neighbours' counts and shares take in part of that weight.", "The d shells of Pa and Pu are wide enough to take in part of the neighbours' states, so their weight in the filled states can be too high.", "These states are calculated without spin–orbit coupling, which would split Se 4p.", "The remaining notes are on the crystal's structure and ground state.", "Few compounds of Pa have been made, so a missing competing phase is likelier than usual.", "A partly filled 5f shell has several states in r²SCAN, and a calculation can end in one that is up to 0.1 eV per atom above the lowest, with another gap and another ranking of the magnetic orders.", "The ground state's moments on protactinium and plutonium are the spins alone, without the orbital moments that spin–orbit coupling brings. The real moments on protactinium and plutonium, and their order, may be quite different, or they may vanish.", "r²SCAN puts the filled 5f levels of protactinium and plutonium too high and the empty ones too low, so the real gap may be much wider than r²SCAN's.", "r²SCAN can choose the wrong magnetic order, or give one to a crystal that really has none."], "values": {"filled_shells": {"Pa 6d": {"electrons_per_atom": 2.6, "centre_eV": null, "lower_mark_eV": null, "upper_mark_eV": -0.4}, "Pa 5f": {"electrons_per_atom": 1.8, "centre_eV": -1.12, "lower_mark_eV": -3.6, "upper_mark_eV": -0.2}, "Pu 6d": {"electrons_per_atom": 2.0, "centre_eV": null, "lower_mark_eV": null, "upper_mark_eV": -1.2}, "Pu 5f": {"electrons_per_atom": 5.5, "centre_eV": -0.89, "lower_mark_eV": -2.0, "upper_mark_eV": -0.2}, "Se 4p": {"electrons_per_atom": 4.6, "centre_eV": -3.74, "lower_mark_eV": -5.1, "upper_mark_eV": -2.7}}, "shares_within_0.3_eV_of_the_valence_band_top_percent": {"Pa 5f": 40, "Pu 5f": 36, "Pa 6d": 14, "Se 4p": 5, "Pu 6d": 2, "the rest": 3}, "shares_within_0.3_eV_of_the_conduction_band_bottom_percent": {"Pa 5f": 75, "Pu 5f": 11, "Pa 6d": 8, "Se 4p": 3, "Pu 6d": 2, "the rest": 1}, "shares_of_the_highest_filled_state_percent": {"Pu 5f": 41, "Pa 5f": 29, "Pa 6d": 19, "Se 4p": 9, "the rest": 3}, "shares_of_the_lowest_empty_state_percent": {"Pa 5f": 81, "Pa 6d": 8, "Se 4p": 5, "Pu 6d": 3, "the rest": 2}}, "structure": {"cell": {"a": 8.058, "c": 20.109}, "sites": [["Li", "3a", 0, 0, 0], ["Li", "9e", 0.5, 0, 0], ["Pa", "9d", 0.5, 0, 0.5], ["Pu", "3b", 0, 0, 0.5], ["Se", "6c", 0, 0, 0.2549], ["Se", "18h", 0.1644, 0.8356, 0.0793]], "relaxed_in": "r²SCAN", "starting_structure": "a calculated one from the Alexandria database"}, "ground_state": {"method": "r²SCAN", "program": "our DFT code", "energy_above_hull_meV_per_atom": 29, "magnetic_order": "antiferromagnetic"}, "notes_on_the_results": {"notes": ["Part of Pa 6d lies far down, among the s bands, which pull its lower mark down to −12.4 eV, and can pull its centre too, which comes out at −4.40 eV, so neither is given as a value.", "Part of Pu 6d lies far down, among the s bands, which pull its lower mark down to −13.7 eV, and can pull its centre too, which comes out at −5.03 eV, so neither is given as a value.", "Energies are from the valence-band top, and states are counted down to −12 eV, or −17 for Pa 6d, Pu 6d and Se 4p. A shell may have gaps between its marks, so its centre is a mean and needn't be a level. Weight in a distant band can pull a mark far out, and the centre too."]}, "run_times": {"this_property": ["Our DFT code, r²SCAN single point with density of states (32 atoms, 5×5×5 k-mesh, 8×8×8 k-mesh for the density of states, spin-polarised): 3.9 min on 16 vCPUs (Intel Xeon)."]}}